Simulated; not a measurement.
{"formula": "Ag5BiS4", "space_group": "Pmmn", "property": "orbital make-up of the electronic states", "method": {"name": "r²SCAN, with Löwdin's projections of the states", "program": "our DFT code", "known_error": "In our tests on 61 crystals, our DFT code and VASP agreed within 0.05 eV on a centre and 1 point on a share nine times in ten, but another choice of orbitals often changes a share by 10 to 60% of itself, and typically moves a centre by 0.1 eV, or by 0.3 for an early metal's d and 0.7 for a metal's p."}, "notes": ["Our DFT code projects the states on free atoms' orbitals, made orthogonal by Löwdin's method, and our own script averages over energy, so counts and shares are approximate.", "A shell's centre is the mean energy of the middle 80% of its filled states, over all its element's atoms, and its marks are the means around their 10% and 90% points. Its count includes its share of the bonds, so a formally empty shell has one too.", "Energies are from the valence-band top, and states are counted down to −12 eV, or −17 for Bi 6s, Bi 6p and S 3p. A shell may have gaps between its marks, so its centre is a mean and needn't be a level. Weight in a distant band can pull a mark far out, and the centre too.", "The shares of the highest filled and the lowest empty state are means over any states that are degenerate with them. Those within 0.3 eV can differ, since a flatter band nearby can outweigh that state.", "These states are calculated without spin–orbit coupling, which would split Bi 6p.", "The remaining notes are on the crystal's structure and ground state.", "The ground state's band edges weren't searched for again with spin–orbit coupling, so its gap with that may be too wide. The ground state's two gaps alone don't show whether spin–orbit coupling has inverted the bands.", "r²SCAN puts Cu's and Ag's filled d levels too high, so such a compound's gap is typically 0.6 to 1.1 eV too narrow, and can close."], "caution": "Some of these results are doubtful; see the notes after them.", "values": {"filled_shells": {"Ag 4d": {"electrons_per_atom": 9.8, "centre_eV": -4.01, "lower_mark_eV": -5.3, "upper_mark_eV": -2.4}, "Bi 6s": {"electrons_per_atom": 1.9, "centre_eV": -10.95, "lower_mark_eV": -14.5, "upper_mark_eV": -4.2}, "Bi 6p": {"electrons_per_atom": 2.3, "centre_eV": null, "lower_mark_eV": null, "upper_mark_eV": -1.9}, "S 3p": {"electrons_per_atom": 4.8, "centre_eV": -3.36, "lower_mark_eV": -5.7, "upper_mark_eV": -0.9}}, "shares_within_0.3_eV_of_the_valence_band_top_percent": {"S 3p": 63, "Ag 4d": 32, "Bi 6p": 1, "the rest": 4}, "shares_within_0.3_eV_of_the_conduction_band_bottom_percent": {"S 3p": 15, "Ag 4d": 8, "Bi 6p": 7, "Bi 6s": 2, "the rest": 68}, "shares_of_the_highest_filled_state_percent": {"S 3p": 65, "Ag 4d": 32, "the rest": 3}, "shares_of_the_lowest_empty_state_percent": {"Ag 4d": 7, "S 3p": 6, "Bi 6p": 6, "Bi 6s": 2, "the rest": 79}}, "structure": {"origin_choice": 2, "cell": {"a": 8.278, "b": 9.642, "c": 5.433}, "sites": [["Ag", "2a", 0.25, 0.25, 0.2425], ["Ag", "8g", 0.0666, 0.5402, 0.2577], ["Bi", "2b", 0.25, 0.75, 0.8455], ["S", "4e", 0.25, 0.0418, 0.9114], ["S", "4f", 0.5192, 0.25, 0.4769]], "relaxed_in": "r²SCAN", "starting_structure": "a calculated one from the Alexandria database"}, "ground_state": {"method": "r²SCAN", "program": "our DFT code", "energy_above_hull_meV_per_atom": 60, "magnetic_order": "none"}, "notes_on_the_results": {"notes": ["Part of Bi 6p lies far down, among the s bands, which pull its lower mark down to −11.5 eV, and can pull its centre too, which comes out at −4.75 eV, so neither is given as a value.", "The rest of the states lies in shells that aren't named, such as most elements' outer s, or in no orbital, as between the atoms. At the conduction-band bottom it is so large that the named shells are a poor description. Most metals' empty p shells aren't projected on, so their neighbours' counts and shares take in part of that weight.", "The remaining notes are on the crystal's structure and ground state.", "Another structure of this formula, one built by analogy in space group Cmc2_1, lies 42 meV per atom below the crystal."]}, "run_times": {"this_property": ["Our DFT code, r²SCAN single point with density of states (20 atoms, 72 k-points, 420-point k-mesh for the density of states): 44 s on 16 vCPUs (AMD EPYC)."]}}